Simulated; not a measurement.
{"formula": "Ba2Al2Si3", "space_group": "C2/m", "property": "electric field gradients and quadrupole couplings", "method": {"name": "r²SCAN", "program": "dft", "known_error": "In our tests on 74 crystals, 83 quadrupole couplings of various elements lay typically 10% from the measured ones, and within 25% four times in five, though small ones can be far off."}, "notes": ["The gradients are for atoms at rest. Vzz is the tensor's principal value of largest size. A coupling is the size of eQVzz/h, for the isotope's tabulated quadrupole moment Q (Stone, IAEA, INDC(NDS)-0833, 2021). A site's number counts its element's sites in the structure's order."], "caution": "Some of these results are doubtful; see the notes after them.", "values": {"sites": {"Ba1": {"Vzz_1e21_V_per_m2": 6.18, "asymmetry": 0.55, "isotope": "137Ba", "quadrupole_coupling_size_MHz": 35.3, "highest_NQR_line_MHz": 18.5}, "Ba2": {"Vzz_1e21_V_per_m2": -7.02, "asymmetry": 0.11, "isotope": "137Ba", "quadrupole_coupling_size_MHz": 40.0, "highest_NQR_line_MHz": 20.1}, "Al1": {"Vzz_1e21_V_per_m2": 0.93, "asymmetry": 0.87, "Vzz_axis": "towards a neighbouring Si", "isotope": "27Al", "quadrupole_coupling_size_MHz": 3.28, "highest_NQR_line_MHz": 0.887}, "Al2": {"Vzz_1e21_V_per_m2": 1.32, "asymmetry": 0.53, "Vzz_axis": "towards a neighbouring Si", "isotope": "27Al", "quadrupole_coupling_size_MHz": 4.69, "highest_NQR_line_MHz": 1.34}, "Si1": {"Vzz_1e21_V_per_m2": -1.11, "asymmetry": 0.84}, "Si2": {"Vzz_1e21_V_per_m2": 0.97, "asymmetry": 0.86}, "Si3": {"Vzz_1e21_V_per_m2": 2.97, "asymmetry": 0.72}}}, "structure": {"cell": {"a": 17.476, "b": 4.294, "c": 12.352, "beta": 125.32}, "sites": [["Ba", "4i", 0.1213, 0, 0.4578], ["Ba", "4i", 0.2339, 0, 0.8386], ["Al", "4i", 0.0782, 0, 0.133], ["Al", "4i", 0.4672, 0, 0.1959], ["Si", "4i", 0.0968, 0, 0.9422], ["Si", "4i", 0.3632, 0, 0.731], ["Si", "4i", 0.4413, 0, 0.3886]], "relaxed_in": "r²SCAN", "starting_structure": "a calculated one from the Alexandria database"}, "ground_state": {"method": "r²SCAN", "program": "dft", "energy_above_hull_meV_per_atom": 68, "magnetic_order": "none"}, "notes_on_the_results": {"notes": ["By Löwdin's projections, Al1's p orbital along the axis of Vzz holds 0.62 electrons, and the two across it 0.65 each on average; Al2's p orbital along the axis of Vzz holds 0.61 electrons, and the two across it 0.68 each on average. These counts move charge from anions to cations, so they compare only between sites with like neighbours, and to about 0.03 electron. In our tests an imbalance of under 0.2 electron followed the gradient poorly.", "At Ba1, Ba2, Si1, Si2 and Si3, a coarser mesh of k-points may change the gradient by up to a quarter, or by 0.04 × 10²¹ V/m² where it is small.", "Where the asymmetry is near 1, Vzz's sign and axis say little."]}, "run_times": {"this_property": ["r²SCAN single point with electric field gradients, 2 runs (14 atoms): 5 s (240 k-points) and 17 s (540 k-points) on 16 vCPUs.", "r²SCAN single point (14 atoms, 240 k-points): 12 s on 16 vCPUs (Intel Xeon).", "Together these used 9.1 vCPU-minutes."]}}